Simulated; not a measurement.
{"formula": "Ag5Au4Ga", "space_group": "P-1", "property": "orbital make-up of the electronic states", "method": {"name": "r²SCAN, with Löwdin's projections of the states", "program": "our DFT code", "known_error": "In our tests on 61 crystals, our DFT code and VASP agreed within 0.05 eV on a centre and 1 point on a share nine times in ten, but another choice of orbitals often changes a share by 10 to 60% of itself, and typically moves a centre by 0.1 eV, or by 0.3 for an early metal's d and 0.7 for a metal's p."}, "notes": ["Our DFT code projects the states on free atoms' orbitals, made orthogonal by Löwdin's method, and our own script averages over energy, so counts and shares are approximate.", "A shell's centre is the mean energy of the middle 80% of its filled states, over all its element's atoms, and its marks are the means around their 10% and 90% points. Its count includes its share of the bonds, so a formally empty shell has one too.", "Energies are from the Fermi level, and states are counted down to −12 eV, or −17 for Ga 4s and Ga 4p. A shell may have gaps between its marks, so its centre is a mean and needn't be a level. Weight in a distant band can pull a mark far out, and the centre too.", "Densities of states are of both spins, and are converged to about 5%, except beside narrow peaks and in dips. Those at the Fermi level are averaged over about 0.1 eV, so beside a steep edge they take in its tail.", "These states are calculated without spin–orbit coupling, which would split Au 5d."], "caution": "Some of these results are doubtful; see the notes after them.", "structure": {"cell": {"a": 4.983, "b": 5.802, "c": 6.465, "alpha": 76.48, "beta": 75.45, "gamma": 75.61}, "sites": [["Ag", "1a", 0, 0, 0], ["Ag", "2i", 0.2071, 0.2955, 0.6028], ["Ag", "2i", 0.3961, 0.0963, 0.2029], ["Au", "2i", 0.1951, 0.7908, 0.6091], ["Au", "2i", 0.3874, 0.6006, 0.1961], ["Ga", "1c", 0, 0.5, 0]], "relaxed_in": "r²SCAN", "starting_structure": "a calculated one from the Alexandria database"}, "values": {"filled_shells": {"Ag 4d": {"electrons_per_atom": 9.9, "centre_eV": -4.78, "lower_mark_eV": -6.3, "upper_mark_eV": -3.2}, "Au 5d": {"electrons_per_atom": 9.8, "centre_eV": -4.48, "lower_mark_eV": -6.3, "upper_mark_eV": -2.9}, "Ga 4s": {"electrons_per_atom": 1.5, "centre_eV": -6.42, "lower_mark_eV": -9.1, "upper_mark_eV": -1.1}, "Ga 4p": {"electrons_per_atom": 2.5, "centre_eV": -3.82, "lower_mark_eV": -7.0, "upper_mark_eV": -0.5}}, "states_at_the_fermi_level_per_eV_per_atom": 0.26, "mean_states_per_eV_per_atom_in_ranges_from_the_fermi_level": {"−1.5 to 0 eV": 0.27, "−0.3 to 0 eV": 0.27, "0 to 0.3 eV": 0.27, "0 to 1.5 eV": 0.26}, "shares_at_the_fermi_level_percent": {"Ga 4p": 19, "Au 5d": 12, "Ag 4d": 9, "Ga 4s": 5, "the rest": 56}, "states_at_the_fermi_level_per_eV_per_atom_of_its_element": {"Ag 4d": 0.046, "Au 5d": 0.081, "Ga 4s": 0.12, "Ga 4p": 0.49}}, "ground_state": {"method": "r²SCAN", "program": "our DFT code", "energy_above_hull_meV_per_atom": 32, "magnetic_order": "none"}, "notes_on_the_results": {"notes": ["Within 1.5 eV of the Fermi level the density of states, per eV and atom and averaged over about 0.1 eV, is highest (0.29) at −0.65 eV. Within 1.5 eV of the Fermi level it is lowest (0.24) at +1.40 eV.", "The rest of the states lies in shells that aren't named, such as most elements' outer s, or in no orbital, as between the atoms. At the Fermi level it is so large that the named shells are a poor description. Most metals' empty p shells aren't projected on, so their neighbours' counts and shares take in part of that weight."]}, "run_times": {"this_property": ["Our DFT code, r²SCAN single point with density of states (10 atoms, 336 k-points, 1,848-point k-mesh for the density of states): 80 s on 16 vCPUs (AMD EPYC)."]}}